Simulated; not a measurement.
{"formula": "Zr2CoPt", "space_group": "Amm2", "property": "magnetic moments under pressure", "method": {"name": "r²SCAN, from cells of slightly less and more volume with the shape and atoms relaxed, at 0 K", "program": "dft", "known_error": "In our tests of r²SCAN on three strongly magnetic metals, the net moment's fall with pressure was within 12% of the measured one in two of them, but three times too small in YFe₂, and in 29 crystals whose d ln m/d ln V was 1 or more, another meta-GGA found no magnetic order in half, and typically differed by a factor of two in the rest."}, "notes": ["The values leave out spin–orbit coupling.", "The remaining notes are on the crystal's structure and ground state.", "r²SCAN puts the magnetic metals Cr, Fe and Co too low in energy beside many of their compounds, so one that has been made can seem unstable, most of all where that element is among its competing phases.", "r²SCAN can give a metal moments that are too large, or that the real one lacks, and can choose the wrong order."], "structure": {"cell": {"a": 4.236, "b": 3.349, "c": 10.084}, "sites": [["Zr", "2a", 0, 0, 0], ["Zr", "2b", 0.5, 0, 0.2855], ["Co", "2a", 0, 0, 0.7383], ["Pt", "2b", 0.5, 0, 0.5615]], "relaxed_in": "r²SCAN", "starting_structure": "a calculated one from the Alexandria database"}, "values": {"log_moment_slope_with_log_volume": 3.11, "hydrostatic_bulk_modulus_GPa": 151}, "ground_state": {"method": "r²SCAN", "program": "dft", "energy_above_hull_meV_per_atom": 72, "magnetic_order": "antiferromagnetic"}, "notes_on_the_results": {"notes": ["With 2% less and more volume (steps of 0.02 in ln V), and the shape and atoms relaxed, in the same magnetic order, the pressure changes by +3.15 and −2.90 GPa, which is a bulk modulus of 151 GPa. Each 1% of volume changes a by 0.29%, b by 0.46% and c by 0.25%.", "The integral of the spin density's size, which is 0.44 μB per atom, changes by −6.32% when squeezed and by +6.12% when stretched, so d ln m/d ln V is 3.11."]}, "run_times": {"this_property": ["r²SCAN relaxation in a fixed cell, 8 runs (16 atoms, 375 k-points, spin-polarised): from 45 s (2 steps) to 4.8 min (5 steps) on 16 vCPUs, summing to 19 min."]}}